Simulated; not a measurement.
{"title": "Mo dissolved in TiB₂", "series": ["Guests in TiB₂, between the sites", "Guests in TiB₂, on the Ti site", "Mo in conducting borides, oxides and phosphides, between the sites", "Mo in conducting borides, oxides and phosphides, on a metal's site"], "method": "Plane-wave PAW DFT in our DFT code, in a neutral periodic cell of the ideal crystal, of fixed size, at 0 K, with no zero-point energy or spin–orbit coupling. The learned potential PET-OMat-S 1.0 proposed starting structures, and gives none of the values. r²SCAN relaxed them with quicker settings: a 2×2×2 k-mesh, a smearing of 0.2 eV, coarser grids, larger cores for a host's late metals, and plane waves that fade out around 390 eV. r²SCAN's energies are single points at those structures, on a 6×6×5 mesh (interpolated from a coarser one) with that cutoff at 450 eV and a search for lower electronic and magnetic states, and are extrapolated from a smearing of 0.1 eV to none. PBEsol, RPBE and optB86b-vdW gave single points on the coarse mesh, with spin only where r²SCAN has moments and with those structures stretched to each one's own lattice, and take r²SCAN's correction for the mesh.", "definitions": "A solution energy is that of putting one guest atom in the crystal, and is positive where that costs energy. The guest comes from body-centred cubic Mo. A removed host atom goes to a reservoir at either of two limits. Each is where the host meets that pure element (hexagonal close-packed Ti; α-rhombohedral B) or, if that comes first, where the other element's vacancies cost nothing. Each method has its own limits, which are named as in r²SCAN. These are outer bounds, which ignore antisites, the host's other compounds and any that the guest would form. A relaxation volume is by how much the defect would swell the crystal at a fixed shape (which the bulk modulus also assumes), from the cell's pressure. The strain energy is roughly what that swelling would take off the solution energy, and hasn't been taken off. A route's highest saddle includes the making of any vacancy, and so is its activation energy in equilibrium, along its easiest direction. Routes and sites that aren't listed aren't compared, and may be lower.", "known_errors": "These solution energies haven't been checked against measurements. Interstitials' barriers in compounds haven't been checked against measurements. In compounds, activation energies were on average 51% off the measured ones, and 9 of 10 were too high. That misses our mark for the values. In tests, a final mesh 1.6 times as dense moved 9 solution energies by 0.03 eV on average (0.9% of their size, and 0.06 eV at most). Cells of twice the size moved 15 solution energies by 0.05 eV on average (1.4% of their size, and 0.19 eV at most). VASP in our DFT code's place moved 9 solution energies by 0.01 eV on average (0.3% of their size, and 0.03 eV at most).", "doubts": ["Some of these results are doubtful; see the notes after them."], "host": {"name": "TiB₂", "structure": "AlB₂ type", "space_group": "P6/mmm (191)", "r²SCAN lattice constants, Å": [3.025, 3.025, 3.222], "r²SCAN bulk modulus, GPa": 263, "supercell": "192 sites, at least 12.1 Å from their images", "formation energy, eV per atom": {"r²SCAN": -1.12, "PBEsol": -1.13, "RPBE": -1.04, "optB86b-vdW": -1.1}, "r²SCAN mean Bader charges, e": {"Ti": 1.54, "B": -0.77}, "r²SCAN chemical potentials, in eV from the pure elements'": {"Ti-rich": {"Ti": 0.0, "B": -1.68}, "B-rich": {"Ti": -3.36, "B": 0.0}}}, "sites": {"on the Ti site": {"solution energy, eV": {"against pure Ti": {"r²SCAN": 2.02, "PBEsol": 1.81, "RPBE": 1.77, "optB86b-vdW": 1.88}, "Ti-rich": {"r²SCAN": 2.02, "PBEsol": 1.81, "RPBE": 1.77, "optB86b-vdW": 1.88}, "B-rich": {"r²SCAN": -1.34, "PBEsol": -1.58, "RPBE": -1.33, "optB86b-vdW": -1.41}}, "agreement": "r²SCAN, PBEsol, RPBE and optB86b-vdW put its value against pure Ti from 1.77 to 2.02 eV, a spread of 12% of r²SCAN's value.", "in r²SCAN": {"guest's nearest atoms' distances, Å": {"B": [2.39, 2.39, 2.39, 2.39, 2.39, 2.39, 2.39, 2.39, 2.39, 2.39, 2.39, 2.39], "Ti": [3.02, 3.02, 3.02, 3.02, 3.02, 3.02]}, "guest's Bader charge, e": 1.01, "guest's Bader volume, Å³": 12.1, "guest's moment, μB": 0.0, "relaxation volume, Å³": 0.0, "those distances in the perfect crystal, Å": {"B": [2.38, 2.38, 2.38, 2.38, 2.38, 2.38, 2.38, 2.38, 2.38, 2.38, 2.38, 2.38], "Ti": [3.02, 3.02, 3.02, 3.02, 3.02, 3.02]}, "guest's distance from the site, Å": 0.0, "largest move of a host atom, Å": 0.02, "strain energy of the fixed cell, eV": 0.0, "atoms around the guest (x y z from it, Å)": "B 0.00 1.75 1.62; B 1.52 0.88 1.63; B 0.00 -1.75 1.63; B 1.52 -0.88 1.63; B 1.52 0.88 -1.63; B 0.00 -1.75 -1.63; B 1.52 -0.88 -1.63; B -1.52 -0.88 1.63; B -1.52 0.88 -1.63; B -1.52 0.88 1.63; B 0.00 1.75 -1.63; B -1.52 -0.88 -1.63; Ti 3.02 0.00 0.00; Ti 1.51 -2.62 0.00; Ti -1.51 2.62 0.00; Ti -3.02 0.00 0.00; Ti -1.51 -2.62 0.00; Ti 1.51 2.62 0.00; Ti 0.00 0.00 3.22; Ti 0.00 0.00 -3.22"}}, "added, as an interstitial": {"solution energy, eV": {"r²SCAN": 12.89, "PBEsol": 12.46, "RPBE": 12.4, "optB86b-vdW": 12.33}, "agreement": "r²SCAN, PBEsol, RPBE and optB86b-vdW put it from 12.33 to 12.89 eV, a spread of 4% of r²SCAN's value.", "in r²SCAN": {"form": "The guest is on a site of Ti, 0.16 Å from its centre. Empty or shared site: Ti (3.2 Å from the guest). An atom of Ti (2.4 Å from the guest) lies off the sites, 1.79 Å from an atom of Ti. An atom of Ti (4.0 Å from the guest) lies off the sites, 1.79 Å from an atom of Ti.", "guest's nearest atoms' distances, Å": {"B": [2.32, 2.33, 2.33, 2.34, 2.4, 2.42, 2.43, 2.46, 2.52, 2.54, 2.57, 2.65], "Ti": [2.45, 2.88, 2.95, 2.95]}, "guest's Bader charge, e": 0.86, "guest's Bader volume, Å³": 12.3, "guest's moment, μB": 0.0, "relaxation volume, Å³": 20.8, "atoms around the guest (x y z from it, Å)": "B -0.08 1.63 1.65; B 1.45 0.76 1.65; B -0.07 1.64 -1.66; B 1.46 0.76 -1.66; B -1.59 0.74 1.63; B -1.58 0.76 -1.66; B 1.47 -0.98 1.67; Ti -0.82 -2.30 -0.14; B 1.49 -0.98 -1.69; B -1.59 -1.02 1.66; B -1.56 -0.96 -1.76; B -0.01 -1.85 1.78; B 0.02 -1.83 -1.91; Ti 1.44 2.50 0.00; Ti 2.95 -0.12 0.00; Ti -1.59 2.49 -0.01; Ti -3.08 -0.18 0.00; Ti 1.56 -2.74 -0.01; Ti -0.07 -0.12 3.25; Ti -0.05 -0.09 -3.29", "strain energy of the fixed cell, eV": 0.22}}}, "compared": {"Ti-rich": {"lowest of these sites": {"r²SCAN": "Ti site", "PBEsol": "Ti site", "RPBE": "Ti site", "optB86b-vdW": "Ti site"}, "each route's highest saddle over the guest on its lowest site, eV": {"as an interstitial": {"r²SCAN": 11.79, "PBEsol": 11.79, "RPBE": 11.39, "optB86b-vdW": 11.45}, "by Ti vacancies": {"r²SCAN": 11.94, "PBEsol": 12.61, "RPBE": 11.42, "optB86b-vdW": 11.95}}, "lowest of these routes": {"r²SCAN": "as an interstitial", "PBEsol": "as an interstitial", "RPBE": "as an interstitial", "optB86b-vdW": "as an interstitial"}}, "B-rich": {"lowest of these sites": {"r²SCAN": "Ti site", "PBEsol": "Ti site", "RPBE": "Ti site", "optB86b-vdW": "Ti site"}, "each route's highest saddle over the guest on its lowest site, eV": {"as an interstitial": {"r²SCAN": 15.15, "PBEsol": 15.18, "RPBE": 14.5, "optB86b-vdW": 14.74}, "by Ti vacancies": {"r²SCAN": 8.58, "PBEsol": 9.22, "RPBE": 8.32, "optB86b-vdW": 8.66}}, "lowest of these routes": {"r²SCAN": "by Ti vacancies", "PBEsol": "by Ti vacancies", "RPBE": "by Ti vacancies", "optB86b-vdW": "by Ti vacancies"}}}, "notes_on_the_results": {"doubts": ["The route as an interstitial has doubts, which its own record lists.", "The route by Ti vacancies has doubts, which its own record lists."]}, "run_times": ["r²SCAN relaxation of the perfect supercell, in our DFT code (192 atoms): 76 s on 16 vCPUs (AMD EPYC).", "r²SCAN single points at the full cutoff, on the fine mesh with a search for lower electronic states, and on the coarse mesh, in our DFT code, 9 runs (192 to 193 atoms): 765 to 4,701 s each on 16 vCPUs (AMD EPYC, Intel Xeon).", "single points in PBEsol, RPBE, optB86b-vdW, in our DFT code, 3 runs (192 to 193 atoms): 139 to 4,201 s each on 8 vCPUs (AMD EPYC, Intel Xeon).", "relaxations of a reference crystal or molecule in each functional, in our DFT code, 8 runs (1 to 36 atoms): 5 to 37 s each on 8 vCPUs (AMD EPYC).", "a search for single sites' forms with the learned potential PET-OMat-S 1.0, which only proposes structures (192 atoms): 158 s on 4 vCPUs (AMD EPYC).", "r²SCAN relaxations of one site, in our DFT code (192 atoms): 305 s on 8 vCPUs (AMD EPYC).", "a search for forms and paths with the learned potential PET-OMat-S 1.0, which only proposes structures (193 atoms): 4,063 s on 8 vCPUs (AMD EPYC).", "a stretch of the search for the lowest path, which is many r²SCAN relaxations and elastic bands, in our DFT code, 9 runs (193 atoms): 1,040 to 4,343 s each on 16 vCPUs (AMD EPYC, Intel Xeon).", "single points in HSE06, in our DFT code (193 atoms): 75 s on one H100."]}